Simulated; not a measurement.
{"formula": "GdNi9In2", "space_group": "P4/mbm", "property": "Mössbauer parameters", "of": {"nucleus": "155Gd"}, "method": {"name": "r²SCAN", "program": "dft", "known_error": "In our tests its isomer shifts missed 17 measured ones by 0.02 mm/s on average, of a range of 0.7."}, "notes": ["The parameters are for atoms at rest. Velocities are for the γ ray of 86.5 keV. The coupling is eQVzz, for the ground level's tabulated quadrupole moment Q of +1270 mb (Stone, IAEA, INDC(NDS)-0833, 2021).", "The isomer shift is against a source in SmPd₃, from the density at the nucleus by a straight line that is fitted to the measured shifts of 17 sites. Thirteen of those sites are in closely related silicides, and none is in an oxide. In our tests on three metals, Vzz was 0.4 to 1.6 times the measured one.", "Spin–orbit coupling is left out, which can move the gradients at and beside Gd and In. In our tests it moved some heavy elements' by next to nothing, and Bi's in Bi₂Se₃ by over half.", "The gradients are those of the magnetic state, whose order, uneven filling of the orbitals or slight distortion can give a site a gradient or an asymmetry that the structure's symmetry forbids.", "The remaining notes are on the crystal's structure and ground state.", "r²SCAN can give a metal moments that are too large, or that the real one lacks, and can choose the wrong order."], "caution": "The crystal's structure or ground state is in some doubt; see the notes after the results.", "structure": {"cell": {"a": 8.155, "c": 4.853}, "sites": [["Gd", "2a", 0, 0, 0], ["Ni", "2c", 0, 0.5, 0.5], ["Ni", "8j", 0.0649, 0.207, 0.5], ["Ni", "8k", 0.1761, 0.6761, 0.2525], ["In", "4g", 0.3754, 0.8754, 0]], "relaxed_in": "r²SCAN", "starting_structure": "a calculated one from the Materials Project"}, "values": {"sites": {"Gd": {"isomer_shift_mm_per_s": 0.38, "quadrupole_coupling_mm_per_s": -3.46, "Vzz_1e21_V_per_m2": -7.86, "asymmetry": 0, "Vzz_axis": "along c"}}}, "ground_state": {"method": "r²SCAN", "program": "dft", "energy_above_hull_meV_per_atom": 5, "magnetic_order": "antiferromagnetic"}, "notes_on_the_results": {"notes": ["No hyperfine field is given, since in our tests at Eu and Gd its contact part was 3 to 8 times the whole measured field.", "The remaining notes are on the crystal's structure and ground state.", "In its magnetic order, a distortion shifts atoms by up to 0.01 Å, which is averaged out in the structure that is given."]}, "run_times": {"this_property": ["r²SCAN single point with electric field gradients, 2 runs (48 atoms, spin-polarised): 7.3 min (5×5×5 k-mesh) and 10 min (150 k-points) on 16 vCPUs."]}}